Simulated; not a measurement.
{"formula": "Mn4Pd7Au", "space_group": "P-1", "property": "Mössbauer parameters", "of": {"nucleus": "197Au"}, "method": {"name": "r²SCAN", "program": "dft", "known_error": "Those of linear gold(I) were 11 to 38% too small, and those of square-planar gold(III) up to 1.9 mm/s off, most of all where the measured one is near zero. These runs use the DFT code's usual PAW data, as the ground state did."}, "notes": ["The hyperfine field rests on the calculated magnetic order, leaves out its orbital and dipolar parts, which can be as large, and isn't given as a value. It has hardly been tested at this nucleus, and may be several times off.", "Spin–orbit coupling is left out, which can move the gradients at and beside Au. In our tests it moved some heavy elements' by next to nothing, and Bi's in Bi₂Se₃ by over half.", "The gradients are those of the magnetic state, whose order, uneven filling of the orbitals or slight distortion can give a site a gradient or an asymmetry that the structure's symmetry forbids.", "The remaining notes are on the crystal's structure and ground state.", "r²SCAN can give a metal moments that are too large, or that the real one lacks, and can choose the wrong order.", "r²SCAN's large moments on Mn made several metals' volumes over 5% too large in our tests."], "structure": {"cell": {"a": 4.872, "b": 5.512, "c": 7.251, "alpha": 78.75, "beta": 71.95, "gamma": 89.85}, "sites": [["Mn", "2i", 0.1779, 0.9248, 0.3276], ["Mn", "2i", 0.3296, 0.3346, 0.6687], ["Pd", "1a", 0, 0, 0], ["Pd", "2i", 0.1735, 0.4145, 0.344], ["Pd", "2i", 0.3262, 0.8386, 0.6579], ["Pd", "2i", 0.5008, 0.7507, 0.0031], ["Au", "1c", 0, 0.5, 0]], "relaxed_in": "r²SCAN", "starting_structure": "a calculated one from the Alexandria database"}, "values": {"sites": {"Au": {"isomer_shift_mm_per_s": null, "quadrupole_splitting_mm_per_s": 1.13, "Vzz_1e21_V_per_m2": 10.1, "asymmetry": 0.58, "Vzz_axis": "at 70° to its shortest bond (to Pd)", "contact_hyperfine_field_T": null}}}, "ground_state": {"method": "r²SCAN", "program": "dft", "energy_above_hull_meV_per_atom": 63, "magnetic_order": "antiferromagnetic"}, "notes_on_the_results": {"notes": ["The parameters are for atoms at rest. Velocities are for the γ ray of 77.3 keV. The splitting has the sign of eQVzz, for the ground level's tabulated quadrupole moment Q of +547 mb (Stone, IAEA, INDC(NDS)-0833, 2021).", "At Au the isomer shift comes out as +2.05 mm/s.", "At Au the calculation gives a contact hyperfine field of size 43.5 T.", "By Löwdin's projections in the DFT code, Au's d orbitals hold 9.69 electrons, and dxy + dx²−y² − (dxz + dyz)/2 − dz² is +0.01, with z along the axis of Vzz. These counts move charge from anions to cations, so they compare only between sites with like neighbours, and to about 0.03 electron. A positive imbalance makes Vzz more positive, but uneven p orbitals, which aren't counted, often outweigh it.", "The isomer shift is against a source in Pt, from the density at the nucleus by a straight line that is fitted to the measured shifts of 12 sites. It misses those by nearly a fifth of their range, so the shift isn't given as a value."]}, "run_times": {"this_property": ["r²SCAN single point with electric field gradients (24 atoms, 528 k-points, spin-polarised): 3.4 min on 60 vCPUs (Intel Xeon).", "r²SCAN single point with electric field gradients on a coarser k-mesh as a check (24 atoms, 252 k-points, spin-polarised): 6.5 min on 16 vCPUs (Intel Xeon).", "r²SCAN single point (24 atoms, 252 k-points, spin-polarised): 6.2 min on 16 vCPUs (Intel Xeon).", "Together these used 6.8 vCPU-hours."]}}